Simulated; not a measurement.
{"formula": "Y2Mn3Sb3O14", "space_group": "C2/m", "property": "refractive index and optical absorption", "method": {"name": "r²SCAN+U by independent particles, moved to HSE06's gap, without excitons, local fields, phonons or spin–orbit coupling", "program": "dft", "known_error": "We have no test on magnets, and in our tests on 54 other crystals with direct gaps over 1.2 eV, it missed the refractive index measured below the gap by 3% on average."}, "notes": ["In a magnet one shift for all transitions is crude, and those within an ion's own shell, which colour many such crystals, are missing. If p, d or f levels of Sb form a band edge, spin–orbit coupling mixes them, which can brighten a weak or forbidden transition, though not one that parity forbids, and can shrink the spread between polarisations.", "The onsets share the error of HSE06's gap. In our tests on 44 magnetic insulators of 3d metals, HSE06 missed the measured gap, mostly an edge of absorption, by 0.7 eV on average, and was usually too wide.", "Coordinates of k are in the reciprocal axes of the conventional cell.", "The remaining notes are on the crystal's structure and ground state.", "In our tests on oxides of divalent Mn or Ni, the gap in r²SCAN with a U was mostly too narrow, by up to 1.8 eV.", "r²SCAN+U can choose the wrong magnetic order, or give one to a crystal that really has none."], "caution": "Some of these results are doubtful; see the notes after them.", "structure": {"cell": {"a": 12.189, "b": 7.268, "c": 7.208, "beta": 123.96}, "sites": [["Y", "4e", 0.25, 0.25, 0], ["Mn", "2a", 0, 0, 0], ["Mn", "2c", 0, 0, 0.5], ["Mn", "2d", 0, 0.5, 0.5], ["Sb", "2b", 0, 0.5, 0], ["Sb", "4f", 0.25, 0.25, 0.5], ["O", "4i", 0.1163, 0, 0.8695], ["O", "4i", 0.1732, 0, 0.4385], ["O", "4i", 0.4072, 0, 0.1445], ["O", "8j", 0.123, 0.294, 0.1759], ["O", "8j", 0.1287, 0.304, 0.5887]], "relaxed_in": "r²SCAN+U (U = 1.7 eV on Mn)", "starting_structure": "a calculated one from the Alexandria database"}, "values": {"refractive_index_at_long_wavelengths": 1.95, "electronic_permittivity": 3.79, "refractive_index_at_589_nm": 1.98, "refractive_index_at_589_nm_by_polarisation": {"nearly perpendicular to the ab plane": 1.94, "at 9° from a": 2.0, "along b": 2.01}, "birefringence_at_long_wavelengths": 0.057, "birefringence_at_589_nm": 0.064, "abbe_number": 33, "onset_of_direct_absorption_at_1_per_μm_eV": 3.33, "onset_above_band_gap_eV": 0.52, "onset_of_direct_absorption_at_10_per_μm_eV": 5.22, "direct_absorption_at_589_nm_per_μm": 0, "efficiency_of_an_ideal_solar_cell_0.5_μm_thick_by_direct_absorption_percent": 2.1}, "ground_state": {"method": "r²SCAN+U", "program": "dft", "energy_above_hull_meV_per_atom": 9, "magnetic_order": "ferrimagnetic", "kind_of_order_is_decided_in_this_method": false}, "notes_on_the_results": {"notes": ["Every transition is moved up by 1.43 eV, which makes the least direct gap 2.98 eV, as in HSE06. The band gap in HSE06 is 2.81 eV, and without phonons nothing is absorbed between the two.", "The transition across r²SCAN+U's least direct gap, at a point near k = (0.68, 0.32, −0.04), is forbidden or nearly so: its Kane energy 2|p|²/m is under 0.01 eV. No transition at that point up to 3.0 eV higher has a mean Kane energy of 1 eV.", "Direct absorption that is under 1 per μm, but can still matter in a thick piece, begins at the least direct gap of 2.98 eV.", "Some polarisation reaches 1 per μm at 3.03 eV, but from 3.62 to 4.37 eV none does, and only at 4.49 eV do they all. The first polarisation lies at 20° from c and the last at 14° from a, 22° apart. In between, the strongest absorption falls back to 0.06 per μm, at 3.74 eV.", "Up to 10 eV, the mean ε₂, smoothed by 0.1 eV, has a peak of 4.3 at 9.4 eV.", "Sunlight (AM1.5G) offers 3.0 mA/cm² above the band gap of 2.81 eV, of which a film 500 nm thick on a mirror, with no reflection at its front, absorbs 0.9 by direct transitions. With only the radiative loss of a perfect absorber with that gap, a film's efficiency would be 2.1%.", "A weaker band lies below the main absorption, and the onset at 1 per μm may be either's.", "The remaining notes are on the crystal's structure and ground state.", "The magnetic order is undecided, since the lowest states are too close to rank with confidence.", "The gap depends on the order: in r²SCAN+U and on the same k-points, another state, with opposed spins and no net moment, has a gap that is 0.08 eV wider."]}, "run_times": {"this_property": ["HSE06 single point with band energies (22 atoms, 3×3×3 k-mesh, bands at 7 k-points, spin-polarised): 60 s on 16 vCPUs (AMD EPYC).", "r²SCAN+U single point with independent-particle optics (22 atoms, 144 k-points, 72-point k-mesh for the optics, 185 bands, k·p interpolation between the k-points, spin-polarised): 64 s on 16 vCPUs (AMD EPYC).", "r²SCAN+U single point with independent-particle optics (22 atoms, 144 k-points, 1 k-point for the optics, 56 empty bands, spin-polarised): 48 s on 16 vCPUs (AMD EPYC).", "Together these used 46 vCPU-minutes."]}}